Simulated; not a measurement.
{"fragment": "SiH3N(CH3)2", "formula": "SiC2H9N", "face": "TiSi(210)", "about": "Part of a network of reactions for the thermal atomic layer deposition of TiSi on itself. The slab was cut from the crystal at rev-vdW-DF2's lattice (a = 6.520, b = 3.632, c = 4.994 Å), and is 8.2 Å thick, with its lowest 56% of atoms held and Si outermost. In rev-vdW-DF2 it had the lowest surface energy of 38 endings of 9 low-index faces that aren't polar, each in its smallest cell, at chemical potentials midway between those of the film's equilibria with its two neighbouring solids. In rev-vdW-DF2's tests of this slab with Cl, CO and an adatom, a finer k-mesh than the energies' moved an energy of adsorption by up to 0.005 eV (0.3%), a wider cell (where the site was the same) by 0.006 eV (0.4%), and more held layers by 0.03 eV (1.6%), where the percentages are of those energies' mean size.", "method": "Plane-wave PAW DFT. rev-vdW-DF2 made the structures and vibrations, from starts that learned potentials proposed, and r²SCAN+rVV10, optB88-vdW and RPBE are single points on those structures. optB88-vdW is close kin to rev-vdW-DF2, so their agreement shows little, and RPBE has no dispersion, so it binds large fragments too weakly. A star marks what is adsorbed. Each fragment is alone in its cell on a clean face, where a film that grows is crowded and rough. Energies are electronic, with no zero-point energy unless they say so. The slab is Ti32Si32, with its lowest 36 atoms held, in a cell of 0.97 nm² by 25 Å, with a dipole correction. Its k-mesh is 2×2 shifted for structures and 3×3 shifted for energies, which are extrapolated from a Gaussian smearing of 0.2 eV. Each energy had a search for lower electronic states. rev-vdW-DF2's also tested for a magnet, and the other methods have spin only where it found one. Free molecules and solids were relaxed in rev-vdW-DF2 too, in cells and meshes of their own, and each method has one cutoff for them and the slab. Atoms count as bonded within 1.22 times the sum of their covalent radii plus 0.1 Å, and hollows of different stacking aren't told apart. Wavenumbers are with the slab held still, so by the reduced mass the stretch of a bond to one of its atoms is too low, by up to about half where that atom is much the lighter.", "search": "The learned potential PET-MAD relaxed 112 starts, which were made by bringing the free molecule down onto the face, and as that could put its centre on the slab, 48 more that were docked. It then tried 64 changes to the lowest. Another learned potential relaxed 144 more starts. DFT relaxed 5 of the proposed structures.", "known_errors": ["Against 9 binding energies of H, O and small molecules on Ru, Rh and Ir, derived from measurements, the mean absolute error was 0.33 eV (29% of the mean size) in rev-vdW-DF2, 0.49 (43%) in r²SCAN+rVV10, 0.33 (29%) in optB88-vdW and 0.29 (25%) in RPBE. In rev-vdW-DF2, all of them were too strong. RPBE's error is mostly that of NH₃ and two alkanes, which it binds too weakly or not at all. In rev-vdW-DF2, 7 differences between them of over 0.2 eV (0.61 on average) were 25% off, and 100% had the right sign. So rev-vdW-DF2 missed our pass mark (0.2 eV and 25%, with differences under 50% off and 85% right in sign). Trends between faces are barely tested. No measured case had a halogen, a precursor or a large ligand, or was on Mo or a compound.", "A random 75 early fragments were searched again, about three times as hard and from another seed. In rev-vdW-DF2 that found a state over 0.1 eV lower (3% of a mean formation energy) in 6 of them, by at most 0.8 eV. The larger ones among them had had about 50 to 65 starts on PET-MAD, where later ones have 112."], "adsorption_energy_eV": {"reaction": "SiH3N(CH3)2(g) → SiH3N(CH3)2*", "rev-vdW-DF2": -1.65, "r²SCAN+rVV10": -1.72, "optB88-vdW": -1.6, "RPBE": -0.42, "range": "1.30 eV, 96% of their mean size (0.12 eV without RPBE)", "signs": "agree"}, "formation_energy_eV": {"reaction": "2 CH4(g) + NH3(g) + SiH4(g) → SiH3N(CH3)2* + 3 H2(g)", "rev-vdW-DF2": -0.03, "r²SCAN+rVV10": 0.14, "optB88-vdW": -0.02, "RPBE": 1.71, "range": "1.74 eV, 366% of their mean size (0.17 eV without RPBE)", "signs": "too near zero to tell"}, "desorption": {"about": "Whole, by detailed balance with an ideal gas, assuming that every collision sticks with no barrier, on 15 sites a nm². It may react sooner. The adsorbate's atoms vibrate harmonically on a rigid slab, with imaginary modes and those under 50 cm⁻¹ raised to that, which understates the entropy of what is loosely bound.", "°C": [200, 300, 400], "rev-vdW-DF2_zero_point_change_on_adsorbing_eV": 0.04, "free_energy_of_adsorption_at_10_Pa_eV": {"rev-vdW-DF2": [-0.19, 0.1, 0.4], "r²SCAN+rVV10": [-0.26, 0.04, 0.33], "optB88-vdW": [-0.14, 0.15, 0.45]}, "log10_rate_constant_per_s": {"rev-vdW-DF2": [1.9, 4.8, 6.9], "r²SCAN+rVV10": [1.2, 4.2, 6.3], "optB88-vdW": [2.5, 5.3, 7.2], "range": [1.3, 1.1, 0.9]}, "unbound_at_this_structure_or_too_weakly_bound_for_a_rate_in": ["RPBE"]}, "in_rev-vdW-DF2": {"bonded": "N to 1 Ti; Si to 1 Si and 2 Ti; H to 1 Ti", "bonds_to_the_slab_Å": {"N5–Ti(s)": [2.18], "Si10–Ti(s)": [2.69, 2.83], "Si10–Si(s)": [2.87], "H11–Ti(s)": [1.81]}, "own_bonds_Å": {"C1–N5": 1.48, "N5–C6": 1.48, "N5–Si10": 1.89, "Si10–H11": 1.67, "Si10–H12": 1.5, "Si10–H13": 1.51}, "bader_charge_e": -0.52, "bader_charges_e": {"C1": 0.3, "N5": -1.37, "C6": 0.29, "Si10": 2.1}, "work_function_eV": {"clean": 4.59, "with_it": 4.17}, "d_band_centre_of_the_bonded_atoms_when_clean_eV": 1.05, "largest_move_of_a_slab_atom_Å": 0.21, "wavenumbers_cm-1": "81 101 113 188 203 216 256 296 316 352 438 455 518 544 823 861 875 894 1011 1076 1096 1107 1129 1201 1384 1410 1423 1427 1440 1445 1514 2051 2082 2895 2902 2965 2965 3014 3025", "poses_and_their_eV_above_it_on_the_structures_mesh": [["N to 1 Ti; Si to 1 Si and 2 Ti; H to 1 Ti", 0.0], ["N to 1 Ti; Si to 1 Si and 2 Ti; H to 1 Ti (×2)", 0.02], ["N to 1 Ti; Si to 1 Si and 2 Ti; H to 1 Ti", 0.02], ["N to 1 Si; Si to 2 Si and 2 Ti; H to 1 Ti (×2)", 0.04], ["Si to 1 Si and 2 Ti; H to 1 Ti (×2)", 0.18]], "structure_Å": "C1 0.00 0.00 2.62; H2 -0.74 0.61 2.09; H3 0.07 0.36 3.66; H4 -0.35 -1.04 2.62; N5 1.32 0.08 1.96; C6 2.26 -0.77 2.72; H7 3.28 -0.67 2.33; H8 2.26 -0.49 3.79; H9 1.96 -1.83 2.63; Si10 1.89 1.86 1.73; H11 2.38 3.28 0.99; H12 3.09 1.86 2.64; H13 0.75 2.53 2.45; Ti(s) 1.46 -0.15 -0.21; Ti(s) 2.11 2.87 -0.76; Si(s) 3.85 0.78 -0.07"}, "run_times": ["a search for a fragment's poses with the learned potential PET-MAD (77 atoms): 619 s on 16 vCPUs (AMD EPYC).", "relaxations with a learned potential, and not DFT (77 atoms): 26 s on one shared H100.", "rev-vdW-DF2 relaxation of a slab, 6 runs (64 to 77 atoms): 52 to 119 s each on 16 vCPUs (AMD EPYC, Intel Xeon).", "rev-vdW-DF2 single point on a slab, with a search for lower electronic states, 3 runs (64 to 77 atoms): 60 to 227 s each on 16 vCPUs (AMD EPYC, Intel Xeon).", "r²SCAN+rVV10 single point on a slab, with a search for lower electronic states, 2 runs (64 to 77 atoms): 123 to 346 s each on 16 vCPUs (AMD EPYC, Intel Xeon).", "optB88-vdW single point on a slab, with a search for lower electronic states, 2 runs (64 to 77 atoms): 72 to 193 s each on 16 vCPUs (Intel Xeon).", "RPBE single point on a slab, with a search for lower electronic states, 2 runs (64 to 77 atoms): 32 to 49 s each on 16 vCPUs (Intel Xeon).", "rev-vdW-DF2 force constants of an adsorbate by finite differences in the DFT code, 3 runs (77 atoms): 346 to 585 s each on 16 vCPUs (AMD EPYC, Intel Xeon)."]}